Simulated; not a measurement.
{"formula": "Mg5In4Bi", "space_group": "P4/mmm", "property": "plasma frequency and Fermi velocity", "method": {"name": "r²SCAN", "program": "The DFT code and BoltzTraP2 26.3.1", "known_error": "In our tests on 28 metals, its plasma frequencies missed the measured ones by 13% in the median and were mostly too high, most of all in the magnets Fe and FeSn, at 1.7 and 2.6 times the measured."}, "notes": ["BoltzTraP2 interpolated the bands from 10710 irreducible k-points. The sums over the Fermi surface are at 300 K, without spin–orbit coupling. The plasma frequency is Drude's, unscreened. All electrons are taken to have one mean free path λ, which isn't calculated. Correlations that make electrons heavier are left out."], "caution": "The crystal's structure or ground state is in some doubt; see the notes after the results.", "values": {"plasma_frequency_eV": 8.28, "rms_fermi_velocity_1e5_m_per_s": 12.1, "resistivity_times_mean_free_path_1e-16_ohm_m2": 9.13, "lowest_plasma_frequency_eV": 6.97, "highest_plasma_frequency_eV": 8.87, "resistivity_times_mean_free_path_along_best_axis_1e-16_ohm_m2": 8.16, "resistivity_times_mean_free_path_along_worst_axis_1e-16_ohm_m2": 12.0}, "structure": {"cell": {"a": 3.806, "c": 16.402}, "sites": [["Mg", "1a", 0, 0, 0], ["Mg", "2g", 0, 0, 0.1954], ["Mg", "2g", 0, 0, 0.393], ["In", "2h", 0.5, 0.5, 0.0972], ["In", "2h", 0.5, 0.5, 0.2931], ["Bi", "1d", 0.5, 0.5, 0.5]], "relaxed_in": "r²SCAN", "starting_structure": "a calculated one from the Alexandria database"}, "ground_state": {"method": "r²SCAN", "program": "dft", "energy_above_hull_meV_per_atom": 90, "magnetic_order": "none"}, "notes_on_the_results": {"notes": ["The plasma frequency is 8.87 eV in the ab plane and 6.97 along c, with a root mean square of 8.28. On their own k-mesh, these sums have 0.43 states per eV and atom at the Fermi level.", "The resistivity times λ is 8.16 × 10⁻¹⁶ Ω m² in the ab plane and 12.0 along c, with a harmonic mean of 9.13.", "The remaining notes are on the crystal's structure and ground state.", "Started from a learned potential's guess instead, DFT relaxes the crystal into another form, with space group P4/mmm and 23.58 Å³ per atom, which is 22 meV per atom lower, and which the energy above the hull doesn't count."]}, "run_times": {"this_property": ["r²SCAN single point with band energies (10 atoms, 200 k-points, bands at 44 k-points): 21 s on 4 vCPUs (AMD EPYC).", "r²SCAN single point with band energies, 19 runs (10 atoms, 200 k-points): from 9 s (bands at 98 k-points) to 50 s (bands at 1,785 k-points) on 16 vCPUs (AMD EPYC), summing to 10 min.", "BoltzTraP2, band interpolation and Boltzmann transport, 5 runs (10 atoms, 14 bands): from 26 s (44 irreducible k-points) to 66 s (1,467 irreducible k-points) on 4 vCPUs (AMD EPYC), summing to 3.3 min.", "BoltzTraP2, band interpolation and Boltzmann transport, 2 runs (10 atoms, 14 bands): 99 s (3,900 irreducible k-points) and 10 min (10,710 irreducible k-points) on 32 vCPUs (AMD EPYC).", "Together these used 9.3 vCPU-hours."]}}